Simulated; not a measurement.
{"material": "amorphous AlScO₃ on In₂AsP", "family": "amorphous insulators on silicon, germanium and other cubic channels", "design": {"channel": "In2AsP", "host": "Al", "guest": "Sc", "share": 0.5, "nitrogen": 0}, "what": "one periodic stack of amorphous AlScO₃ and In₂AsP(001), with two interfaces", "formula": "Al33In48Sc33As20O111P20", "method": "A stack is periodic, with two abrupt interfaces on In₂AsP(001), and has no native oxide, interlayer, hydrogen or fixed charge. Both of the channel's faces end in In. The insulator has just enough extra anions to take the electrons of the faces' cut bonds. The channel is an unstrained, ordered cell of eight atoms, and not a random alloy. The insulator was melted and quenched between the faces by the learned potential PET-MAD, with every mass set to 25 u, under restraints that keep the channel whole, its back bonds free of anions, the anions apart and the film unpolarised. Then r²SCAN relaxed it for up to about eight steps at one k-point, with the channel's inner planes held, and lined up the two sides by the potentials at their atoms. The insulator's edges are medians over 6 cells of the glass alone, which PET-MAD quenched and r²SCAN relaxed. They are from PBE0 with 1/ε∞ of exact exchange, in one snapshot of PET-MAD's zero-point and 300 K vibrations. The channel's edges are HSE06's at r²SCAN's lattice, with the valence edge raised as spin–orbit coupling raises r²SCAN's. The code is our DFT code, but for the channel's lattice and spin–orbit shift and the glass's ε∞, which are VASP's.", "check_against_measurements": {"summary": "This method failed its check, against internal photoemission from one group on 12 channels and photoemission from seven groups on silicon. Between channels, a change in the insulator's conduction edge over the channel's valence edge was 0.68 eV off (root mean square), where 0.5 was allowed and predicting no change gives 0.70. A change of insulator was 0.69 eV off for electrons, against 0.64, and 0.87 for holes, against 0.92. Without silica, both were about twice as far off as predicting no change. Against internal photoemission, the conduction edges of insulators other than silica lay 0.5 eV too low on silicon, on average, and 0.5 eV too high on germanium. Barriers for holes were 0.7 eV too high on average, and Al₂O₃'s and HfO₂'s on silicon 0.9 to 2.3 eV too high. Nine of the alloy channels weren't compared, SiGe among them. The channel's gap, which the barrier for electrons subtracts, is unchecked, as are the density, the permittivity and the bonds.", "properties": {}}, "caveats": ["The potential feels no long-range field, and it sets where the ions near the interface end up, and so the interface's dipole. Melting eight pairs again in r²SCAN moved their mean barriers by up to 0.7 eV, and the standard errors leave that out.", "A stack has a gap if r²SCAN gives it over 0.3 eV at its one k-point. The others are averaged in, and the mean is unsound if they are the majority.", "By our own rule, a cell is partly crystallised if its cations' strongest Bragg peak is over half a perfect crystal's. Glassy ones have 0.15 to 0.4 of it, and some lie between.", "The hybrid's gaps of these glasses can miss those of real films by about 2 eV either way. Silica's is 9.9 eV against a measured 8.9 (Afanas'ev and Stesmans, 2000)."], "this_stack": {"electron_barrier_ev": 2.5, "hole_barrier_ev": 3.289, "r2scan_gap_at_one_k_point_ev": 1.441}, "mean_of_all_stacks": {"electron_barrier_ev": 3.241, "hole_barrier_ev": 2.546, "percent_with_a_gap": 100.0}, "partly_crystallised": false, "strongest_bragg_peak_of_the_cations": 0.162, "mean_atom_of_the_channel_faces": {"bonds_to_insulator_anions": 2.438, "bonds_to_insulator_cations": 0.375, "bonds_along_the_face": 0.0, "share_with_under_four_bonds": 0.0}, "largest_force_left_ev_angstrom": 0.121, "quench_ps": 14.1, "structure_from_learned_potential": {"lattice_angstrom": [[12.012, 0.0, 0.0], [0.0, 12.012, 0.0], [0.0, 0.0, 31.967]], "sites_fractional": [["In", 0.9897, 0.9868, 0.4676], ["In", 0.2484, 0.2947, 0.4813], ["In", 0.0138, 0.4599, 0.4687], ["In", 0.2866, 0.7747, 0.4786], ["In", 0.5086, 0.0002, 0.4483], ["In", 0.751, 0.2947, 0.4789], ["In", 0.5553, 0.5276, 0.4838], ["In", 0.7704, 0.7641, 0.4657], ["P", 0.139, 0.3664, 0.4173], ["As", 0.3678, 0.1456, 0.4242], ["P", 0.134, 0.8722, 0.4266], ["As", 0.3899, 0.6236, 0.431], ["P", 0.6255, 0.3868, 0.4252], ["As", 0.8634, 0.1307, 0.4265], ["P", 0.6423, 0.8692, 0.4153], ["As", 0.8958, 0.6216, 0.424], ["In", 0.0006, 0.2426, 0.3764], ["In", 0.2482, 0.0064, 0.3774], ["In", 0.0116, 0.7537, 0.3761], ["In", 0.2575, 0.5101, 0.3773], ["In", 0.5065, 0.2547, 0.3765], ["In", 0.7555, 0.0077, 0.3735], ["In", 0.5023, 0.7438, 0.3761], ["In", 0.7525, 0.508, 0.3767], ["P", 0.125, 0.125, 0.3288], ["As", 0.375, 0.375, 0.3288], ["P", 0.125, 0.625, 0.3288], ["As", 0.375, 0.875, 0.3288], ["P", 0.625, 0.125, 0.3288], ["As", 0.875, 0.375, 0.3288], ["P", 0.625, 0.625, 0.3288], ["As", 0.875, 0.875, 0.3288], ["In", 0.004, 0.0, 0.2818], ["In", 0.246, 0.25, 0.2818], ["In", 0.004, 0.5, 0.2818], ["In", 0.246, 0.75, 0.2818], ["In", 0.504, 0.0, 0.2818], ["In", 0.746, 0.25, 0.2818], ["In", 0.504, 0.5, 0.2818], ["In", 0.746, 0.75, 0.2818], ["P", 0.125, 0.375, 0.2348], ["As", 0.375, 0.125, 0.2348], ["P", 0.125, 0.875, 0.2348], ["As", 0.375, 0.625, 0.2348], ["P", 0.625, 0.375, 0.2348], ["As", 0.875, 0.125, 0.2348], ["P", 0.625, 0.875, 0.2348], ["As", 0.875, 0.625, 0.2348], ["In", 0.004, 0.25, 0.1879], ["In", 0.246, 0.0, 0.1879], ["In", 0.004, 0.75, 0.1879], ["In", 0.246, 0.5, 0.1879], ["In", 0.504, 0.25, 0.1879], ["In", 0.746, 0.0, 0.1879], ["In", 0.504, 0.75, 0.1879], ["In", 0.746, 0.5, 0.1879], ["P", 0.125, 0.125, 0.1409], ["As", 0.375, 0.375, 0.1409], ["P", 0.125, 0.625, 0.1409], ["As", 0.375, 0.875, 0.1409], ["P", 0.625, 0.125, 0.1409], ["As", 0.875, 0.375, 0.1409], ["P", 0.625, 0.625, 0.1409], ["As", 0.875, 0.875, 0.1409], ["In", 0.0021, 0.0026, 0.0947], ["In", 0.2467, 0.2545, 0.0929], ["In", 0.0027, 0.5066, 0.0926], ["In", 0.25, 0.7411, 0.0925], ["In", 0.4999, 0.0062, 0.0937], ["In", 0.7374, 0.2585, 0.0942], ["In", 0.5021, 0.5043, 0.0894], ["In", 0.7406, 0.7512, 0.095], ["P", 0.1318, 0.3858, 0.0443], ["As", 0.3736, 0.1341, 0.0436], ["P", 0.1227, 0.8723, 0.051], ["As", 0.3695, 0.6172, 0.0388], ["P", 0.6303, 0.3761, 0.0377], ["As", 0.8644, 0.1296, 0.0507], ["P", 0.621, 0.8775, 0.0505], ["As", 0.8599, 0.6196, 0.0458], ["In", 0.0063, 0.2474, 0.0088], ["In", 0.2479, 0.9921, 0.0013], ["In", 0.9604, 0.7832, 0.0086], ["In", 0.2257, 0.4974, 0.9826], ["In", 0.5297, 0.2264, 0.9939], ["In", 0.7382, 0.0023, 0.003], ["In", 0.478, 0.7807, 0.0009], ["In", 0.7786, 0.4725, 0.988], ["Al", 0.044, 0.4452, 0.7617], ["O", 0.8604, 0.897, 0.506], ["O", 0.2439, 0.363, 0.6895], ["Sc", 0.8076, 0.8577, 0.6481], ["O", 0.3971, 0.0024, 0.821], ["O", 0.5595, 0.2043, 0.7855], ["O", 0.659, 0.7629, 0.638], ["O", 0.263, 0.6519, 0.5301], ["O", 0.844, 0.3761, 0.786], ["O", 0.5116, 0.9062, 0.8902], ["O", 0.6567, 0.0821, 0.5948], ["O", 0.1011, 0.1931, 0.6698], ["Al", 0.5082, 0.9114, 0.8365], ["O", 0.253, 0.2326, 0.6128], ["O", 0.7857, 0.5233, 0.8511], ["O", 0.4218, 0.8828, 0.4878], ["O", 0.3712, 0.3695, 0.519], ["O", 0.0686, 0.6004, 0.8846], ["Sc", 0.0731, 0.8361, 0.6511], ["O", 0.0447, 0.0701, 0.5237], ["Al", 0.5596, 0.5066, 0.7363], ["Al", 0.2631, 0.97, 0.8042], ["O", 0.0667, 0.6884, 0.6951], ["O", 0.7748, 0.173, 0.5329], ["O", 0.4751, 0.6149, 0.6318], ["O", 0.5921, 0.8569, 0.5543], ["Al", 0.8677, 0.3191, 0.923], ["O", 0.0333, 0.4637, 0.8162], ["O", 0.2595, 0.472, 0.8362], ["Sc", 0.5552, 0.7024, 0.5797], ["Al", 0.5253, 0.2597, 0.8826], ["Sc", 0.2902, 0.2343, 0.9102], ["O", 0.5784, 0.1725, 0.6719], ["O", 0.786, 0.6009, 0.9422], ["Al", 0.3037, 0.4847, 0.7193], ["Al", 0.1324, 0.135, 0.8263], ["O", 0.6083, 0.3604, 0.8563], ["O", 0.5833, 0.0343, 0.5074], ["Sc", 0.9417, 0.1957, 0.6926], ["Al", 0.8962, 0.4409, 0.8334], ["O", 0.6742, 0.4125, 0.7363], ["Al", 0.8222, 0.4559, 0.7293], ["Sc", 0.2025, 0.0303, 0.5476], ["O", 0.3957, 0.7852, 0.6963], ["Sc", 0.0531, 0.4568, 0.5641], ["Sc", 0.7095, 0.9837, 0.5463], ["Al", 0.9138, 0.6561, 0.6998], ["O", 0.602, 0.7519, 0.9611], ["O", 0.0378, 0.8454, 0.5843], ["O", 0.1643, 0.6851, 0.8059], ["O", 0.6242, 0.9898, 0.8173], ["O", 0.7493, 0.7505, 0.8835], ["O", 0.7431, 0.7447, 0.798], ["Sc", 0.6481, 0.062, 0.7585], ["Sc", 0.8886, 0.3714, 0.6256], ["O", 0.4661, 0.0555, 0.7384], ["O", 0.3045, 0.1247, 0.6906], ["Al", 0.1397, 0.7556, 0.9382], ["O", 0.5471, 0.2648, 0.5619], ["O", 0.671, 0.581, 0.5894], ["Sc", 0.4111, 0.1518, 0.7899], ["O", 0.445, 0.4406, 0.7098], ["O", 0.8546, 0.3502, 0.6908], ["O", 0.3951, 0.0107, 0.5655], ["O", 0.1841, 0.2578, 0.8519], ["O", 0.762, 0.1895, 0.8257], ["O", 0.9124, 0.7173, 0.6447], ["O", 0.2684, 0.1695, 0.5265], ["O", 0.6003, 0.584, 0.8905], ["O", 0.4191, 0.4056, 0.6042], ["O", 0.051, 0.4269, 0.6469], ["Al", 0.4868, 0.9413, 0.5315], ["Sc", 0.8905, 0.2018, 0.7828], ["O", 0.6862, 0.9611, 0.6742], ["O", 0.0927, 0.1075, 0.9852], ["O", 0.4867, 0.563, 0.5443], ["Al", 0.7295, 0.8186, 0.7516], ["O", 0.8787, 0.5112, 0.5968], ["O", 0.3959, 0.2587, 0.8535], ["O", 0.8993, 0.9367, 0.9811], ["Sc", 0.7843, 0.5584, 0.539], ["O", 0.8352, 0.7793, 0.7159], ["O", 0.5914, 0.8433, 0.7361], ["O", 0.9884, 0.1426, 0.8314], ["Al", 0.1792, 0.3461, 0.6387], ["O", 0.1739, 0.0009, 0.8453], ["O", 0.5963, 0.4372, 0.6527], ["Sc", 0.5545, 0.8477, 0.6741], ["O", 0.029, 0.8574, 0.7712], ["Al", 0.6825, 0.463, 0.8854], ["O", 0.1443, 0.9056, 0.9547], ["O", 0.9501, 0.9347, 0.6698], ["Sc", 0.6617, 0.5988, 0.6558], ["Al", 0.679, 0.2152, 0.5728], ["O", 0.285, 0.8646, 0.7681], ["O", 0.4512, 0.257, 0.9328], ["O", 0.9952, 0.7345, 0.9468], ["O", 0.7281, 0.3194, 0.6075], ["O", 0.1733, 0.8094, 0.887], ["O", 0.5861, 0.1295, 0.885], ["Al", 0.4539, 0.1107, 0.6879], ["O", 0.9452, 0.537, 0.7394], ["Sc", 0.9452, 0.2044, 0.5334], ["O", 0.2116, 0.8759, 0.5279], ["O", 0.984, 0.3009, 0.5805], ["O", 0.2208, 0.734, 0.6289], ["Sc", 0.6749, 0.3127, 0.7959], ["Al", 0.0962, 0.7211, 0.8524], ["O", 0.3486, 0.5995, 0.7585], ["O", 0.9165, 0.3641, 0.9725], ["Sc", 0.3219, 0.5021, 0.5516], ["Al", 0.0195, 0.0005, 0.9597], ["Sc", 0.3214, 0.9334, 0.7125], ["Sc", 0.1432, 0.7735, 0.7476], ["Sc", 0.1115, 0.4418, 0.8765], ["Al", 0.2429, 0.5672, 0.7947], ["O", 0.8064, 0.1644, 0.6579], ["O", 0.303, 0.5682, 0.6717], ["O", 0.5625, 0.5675, 0.7864], ["Al", 0.3704, 0.944, 0.6123], ["O", 0.2092, 0.3826, 0.9283], ["Al", 0.1749, 0.9627, 0.8994], ["Sc", 0.585, 0.429, 0.5821], ["Sc", 0.6891, 0.302, 0.6813], ["O", 0.6864, 0.4223, 0.5236], ["O", 0.6806, 0.6483, 0.4999], ["O", 0.8135, 0.0009, 0.8662], ["O", 0.8602, 0.714, 0.5572], ["O", 0.9618, 0.0993, 0.7404], ["Al", 0.2937, 0.3346, 0.8253], ["O", 0.2184, 0.1027, 0.78], ["O", 0.6015, 0.0769, 0.9722], ["Al", 0.9097, 0.8512, 0.5572], ["Sc", 0.3829, 0.2557, 0.5658], ["O", 0.4223, 0.8073, 0.6127], ["Al", 0.9252, 0.0911, 0.8789], ["O", 0.2103, 0.4583, 0.6002], ["O", 0.7852, 0.9527, 0.764], ["O", 0.7469, 0.196, 0.7429], ["O", 0.8775, 0.1787, 0.9172], ["O", 0.9577, 0.7674, 0.8539], ["O", 0.7335, 0.383, 0.9272], ["Sc", 0.9041, 0.6604, 0.9021], ["Sc", 0.8204, 0.8457, 0.8399], ["O", 0.0324, 0.0181, 0.9051], ["Sc", 0.1952, 0.2393, 0.7296], ["O", 0.3938, 0.918, 0.9749], ["Sc", 0.1434, 0.5756, 0.6465], ["Sc", 0.1737, 0.7489, 0.5674], ["Sc", 0.4751, 0.7167, 0.7565], ["O", 0.8193, 0.9252, 0.5899], ["Sc", 0.6305, 0.6572, 0.8315], ["Al", 0.6929, 0.0807, 0.8532], ["O", 0.5095, 0.7742, 0.8157], ["Al", 0.447, 0.4763, 0.6528], ["O", 0.0695, 0.6201, 0.59], ["O", 0.2169, 0.6537, 0.9608], ["O", 0.9436, 0.5248, 0.5212], ["O", 0.5708, 0.6333, 0.7091], ["Sc", 0.4758, 0.0129, 0.9302], ["Al", 0.9283, 0.6475, 0.5978], ["Al", 0.2137, 0.1231, 0.6459], ["O", 0.1792, 0.4926, 0.7519], ["O", 0.0423, 0.2999, 0.7486], ["O", 0.3148, 0.2952, 0.7734], ["O", 0.2271, 0.9969, 0.6174], ["O", 0.4421, 0.9852, 0.6586], ["Al", 0.6698, 0.6822, 0.9238], ["O", 0.1717, 0.8931, 0.6978], ["O", 0.9454, 0.3842, 0.8821], ["Sc", 0.9331, 0.9377, 0.7333], ["O", 0.1507, 0.4209, 0.5158], ["Al", 0.6876, 0.0861, 0.6477], ["Al", 0.3606, 0.7033, 0.6497], ["O", 0.2833, 0.0669, 0.9166], ["O", 0.9249, 0.3104, 0.4877], ["O", 0.7963, 0.5635, 0.6898]]}, "structure_after_r2scan": {"lattice_angstrom": [[12.012, 0.0, 0.0], [0.0, 12.012, 0.0], [0.0, 0.0, 31.967]], "sites_fractional": [["In", 0.9809, 0.9863, 0.469], ["In", 0.2422, 0.2939, 0.4813], ["In", 0.0072, 0.4574, 0.4677], ["In", 0.2778, 0.7753, 0.4796], ["In", 0.5039, 0.9965, 0.4486], ["In", 0.7454, 0.2924, 0.4801], ["In", 0.5445, 0.5266, 0.483], ["In", 0.7635, 0.7611, 0.467], ["P", 0.1349, 0.3635, 0.4172], ["As", 0.3654, 0.1446, 0.4251], ["P", 0.128, 0.8733, 0.4277], ["As", 0.3828, 0.6241, 0.4316], ["P", 0.6224, 0.3862, 0.4256], ["As", 0.8576, 0.1298, 0.4273], ["P", 0.6382, 0.8664, 0.4157], ["As", 0.8921, 0.6221, 0.4246], ["In", 0.9966, 0.2389, 0.3765], ["In", 0.2463, 0.0052, 0.378], ["In", 0.0096, 0.7531, 0.3764], ["In", 0.2546, 0.5077, 0.3775], ["In", 0.5046, 0.2526, 0.3767], ["In", 0.7526, 0.0052, 0.3738], ["In", 0.4987, 0.7406, 0.3763], ["In", 0.7506, 0.5065, 0.3772], ["P", 0.125, 0.125, 0.3288], ["As", 0.375, 0.375, 0.3288], ["P", 0.125, 0.625, 0.3288], ["As", 0.375, 0.875, 0.3288], ["P", 0.625, 0.125, 0.3288], ["As", 0.875, 0.375, 0.3288], ["P", 0.625, 0.625, 0.3288], ["As", 0.875, 0.875, 0.3288], ["In", 0.004, 0.0, 0.2818], ["In", 0.246, 0.25, 0.2818], ["In", 0.004, 0.5, 0.2818], ["In", 0.246, 0.75, 0.2818], ["In", 0.504, 0.0, 0.2818], ["In", 0.746, 0.25, 0.2818], ["In", 0.504, 0.5, 0.2818], ["In", 0.746, 0.75, 0.2818], ["P", 0.125, 0.375, 0.2348], ["As", 0.375, 0.125, 0.2348], ["P", 0.125, 0.875, 0.2348], ["As", 0.375, 0.625, 0.2348], ["P", 0.625, 0.375, 0.2348], ["As", 0.875, 0.125, 0.2348], ["P", 0.625, 0.875, 0.2348], ["As", 0.875, 0.625, 0.2348], ["In", 0.004, 0.25, 0.1879], ["In", 0.246, 0.0, 0.1879], ["In", 0.004, 0.75, 0.1879], ["In", 0.246, 0.5, 0.1879], ["In", 0.504, 0.25, 0.1879], ["In", 0.746, 0.0, 0.1879], ["In", 0.504, 0.75, 0.1879], ["In", 0.746, 0.5, 0.1879], ["P", 0.125, 0.125, 0.1409], ["As", 0.375, 0.375, 0.1409], ["P", 0.125, 0.625, 0.1409], ["As", 0.375, 0.875, 0.1409], ["P", 0.625, 0.125, 0.1409], ["As", 0.875, 0.375, 0.1409], ["P", 0.625, 0.625, 0.1409], ["As", 0.875, 0.875, 0.1409], ["In", 0.0022, 0.0023, 0.0948], ["In", 0.2464, 0.2538, 0.0929], ["In", 0.0016, 0.5064, 0.0928], ["In", 0.2491, 0.7407, 0.0922], ["In", 0.499, 0.0068, 0.0934], ["In", 0.7368, 0.2583, 0.0939], ["In", 0.5004, 0.5047, 0.0892], ["In", 0.7406, 0.7503, 0.0949], ["P", 0.1279, 0.3821, 0.0446], ["As", 0.3697, 0.1314, 0.0433], ["P", 0.1207, 0.8716, 0.0506], ["As", 0.3643, 0.6131, 0.0384], ["P", 0.6259, 0.3733, 0.0376], ["As", 0.8616, 0.1263, 0.0508], ["P", 0.6193, 0.8761, 0.0503], ["As", 0.8566, 0.6153, 0.0456], ["In", 0.002, 0.2441, 0.0084], ["In", 0.2433, 0.992, 0.9994], ["In", 0.957, 0.7797, 0.0098], ["In", 0.218, 0.4895, 0.9823], ["In", 0.5241, 0.2221, 0.9938], ["In", 0.735, 0.0011, 0.0025], ["In", 0.4745, 0.778, 0.0024], ["In", 0.7737, 0.4669, 0.9883], ["Al", 0.0313, 0.4335, 0.7619], ["O", 0.8503, 0.8965, 0.5074], ["O", 0.2336, 0.3552, 0.6898], ["Sc", 0.796, 0.8501, 0.649], ["O", 0.3905, 0.9894, 0.8205], ["O", 0.5523, 0.1799, 0.7911], ["O", 0.6471, 0.7573, 0.6391], ["O", 0.2533, 0.6495, 0.531], ["O", 0.8322, 0.363, 0.7853], ["O", 0.4965, 0.8952, 0.8921], ["O", 0.6477, 0.0776, 0.5958], ["O", 0.0899, 0.1849, 0.6696], ["Al", 0.4993, 0.8985, 0.8386], ["O", 0.2434, 0.2272, 0.6134], ["O", 0.7672, 0.5068, 0.8493], ["O", 0.4135, 0.883, 0.4885], ["O", 0.3661, 0.3657, 0.5194], ["O", 0.0515, 0.5918, 0.884], ["Sc", 0.0594, 0.8259, 0.6521], ["O", 0.0351, 0.0666, 0.5254], ["Al", 0.5499, 0.4973, 0.7362], ["Al", 0.2557, 0.9567, 0.8046], ["O", 0.0541, 0.6766, 0.6953], ["O", 0.7671, 0.1714, 0.5351], ["O", 0.4656, 0.612, 0.6324], ["O", 0.5821, 0.8545, 0.5552], ["Al", 0.8586, 0.3092, 0.9237], ["O", 0.0192, 0.4531, 0.8161], ["O", 0.246, 0.46, 0.8363], ["Sc", 0.5435, 0.6995, 0.5797], ["Al", 0.5118, 0.2468, 0.8826], ["Sc", 0.2777, 0.2258, 0.9109], ["O", 0.5652, 0.1675, 0.6716], ["O", 0.7773, 0.5916, 0.9417], ["Al", 0.2911, 0.4784, 0.7191], ["Al", 0.1234, 0.1211, 0.8268], ["O", 0.5943, 0.3466, 0.8565], ["O", 0.5768, 0.0313, 0.5079], ["Sc", 0.9287, 0.1794, 0.6922], ["Al", 0.8821, 0.4291, 0.8331], ["O", 0.662, 0.4, 0.7355], ["Al", 0.8105, 0.4406, 0.7294], ["Sc", 0.194, 0.0299, 0.5486], ["O", 0.3867, 0.7776, 0.696], ["Sc", 0.0425, 0.4543, 0.5622], ["Sc", 0.7016, 0.9815, 0.5468], ["Al", 0.9024, 0.642, 0.6996], ["O", 0.5951, 0.7394, 0.9624], ["O", 0.0262, 0.839, 0.5856], ["O", 0.1511, 0.6738, 0.8067], ["O", 0.6206, 0.9715, 0.8207], ["O", 0.7333, 0.7389, 0.883], ["O", 0.7322, 0.7256, 0.7986], ["Sc", 0.6372, 0.0411, 0.7605], ["Sc", 0.8842, 0.3745, 0.628], ["O", 0.4566, 0.046, 0.7382], ["O", 0.2941, 0.1158, 0.691], ["Al", 0.1301, 0.7487, 0.9387], ["O", 0.5389, 0.2611, 0.5649], ["O", 0.6603, 0.5772, 0.5898], ["Sc", 0.4001, 0.1396, 0.7902], ["O", 0.4331, 0.4367, 0.7097], ["O", 0.8435, 0.3343, 0.6918], ["O", 0.3887, 0.0125, 0.5664], ["O", 0.1724, 0.2453, 0.8521], ["O", 0.7567, 0.1818, 0.8303], ["O", 0.901, 0.7098, 0.6448], ["O", 0.2574, 0.1693, 0.5267], ["O", 0.5885, 0.5692, 0.8919], ["O", 0.4053, 0.4049, 0.6034], ["O", 0.0405, 0.4229, 0.6504], ["Al", 0.4785, 0.9406, 0.5323], ["Sc", 0.8816, 0.1886, 0.7842], ["O", 0.6746, 0.9531, 0.6767], ["O", 0.0882, 0.1039, 0.9844], ["O", 0.4769, 0.5596, 0.5443], ["Al", 0.72, 0.8007, 0.7529], ["O", 0.8709, 0.5082, 0.5956], ["O", 0.3826, 0.2466, 0.8542], ["O", 0.8945, 0.9317, 0.9817], ["Sc", 0.7748, 0.5539, 0.5389], ["O", 0.8229, 0.7639, 0.7162], ["O", 0.5826, 0.8356, 0.7386], ["O", 0.9796, 0.1266, 0.8322], ["Al", 0.1669, 0.3397, 0.6391], ["O", 0.1691, 0.9894, 0.8462], ["O", 0.5816, 0.4325, 0.6514], ["Sc", 0.5454, 0.839, 0.6768], ["O", 0.0244, 0.8446, 0.7714], ["Al", 0.6695, 0.4477, 0.8857], ["O", 0.1369, 0.8978, 0.955], ["O", 0.9381, 0.9253, 0.6718], ["Sc", 0.6513, 0.5924, 0.6555], ["Al", 0.6715, 0.2121, 0.5751], ["O", 0.2775, 0.8523, 0.7681], ["O", 0.4394, 0.2466, 0.9329], ["O", 0.986, 0.7285, 0.9479], ["O", 0.7224, 0.3142, 0.6106], ["O", 0.1606, 0.7989, 0.887], ["O", 0.5731, 0.117, 0.8857], ["Al", 0.4433, 0.1018, 0.688], ["O", 0.9313, 0.525, 0.7396], ["Sc", 0.937, 0.202, 0.5355], ["O", 0.204, 0.8752, 0.5296], ["O", 0.9769, 0.3002, 0.5822], ["O", 0.2085, 0.7269, 0.6301], ["Sc", 0.6652, 0.294, 0.7962], ["Al", 0.0807, 0.7135, 0.8521], ["O", 0.3314, 0.5948, 0.7582], ["O", 0.9112, 0.3601, 0.972], ["Sc", 0.3088, 0.4971, 0.5512], ["Al", 0.0132, 0.9963, 0.96], ["Sc", 0.3099, 0.9244, 0.7126], ["Sc", 0.1365, 0.759, 0.7475], ["Sc", 0.0976, 0.4332, 0.8765], ["Al", 0.2292, 0.5561, 0.7953], ["O", 0.7924, 0.1513, 0.6594], ["O", 0.2929, 0.5613, 0.6711], ["O", 0.5458, 0.5561, 0.7865], ["Al", 0.3617, 0.9402, 0.6119], ["O", 0.1969, 0.3742, 0.9278], ["Al", 0.1661, 0.9524, 0.9001], ["Sc", 0.5704, 0.4282, 0.5806], ["Sc", 0.6761, 0.2991, 0.6762], ["O", 0.6772, 0.4173, 0.5249], ["O", 0.6712, 0.6446, 0.5], ["O", 0.8031, 0.9906, 0.8692], ["O", 0.8499, 0.711, 0.5569], ["O", 0.9505, 0.0863, 0.7411], ["Al", 0.2812, 0.3226, 0.8257], ["O", 0.2093, 0.089, 0.7804], ["O", 0.5965, 0.0734, 0.9724], ["Al", 0.899, 0.8481, 0.5581], ["Sc", 0.3735, 0.251, 0.5663], ["O", 0.4048, 0.8009, 0.61], ["Al", 0.9155, 0.081, 0.8803], ["O", 0.1954, 0.4514, 0.6005], ["O", 0.7782, 0.9323, 0.7679], ["O", 0.7363, 0.1746, 0.7485], ["O", 0.8745, 0.168, 0.9203], ["O", 0.9428, 0.7625, 0.8541], ["O", 0.7238, 0.3711, 0.9278], ["Sc", 0.8937, 0.6577, 0.9033], ["Sc", 0.8024, 0.8378, 0.8395], ["O", 0.0253, 0.0095, 0.9053], ["Sc", 0.1848, 0.2317, 0.7297], ["O", 0.39, 0.9144, 0.9764], ["Sc", 0.1332, 0.5689, 0.6459], ["Sc", 0.1657, 0.7467, 0.5683], ["Sc", 0.4637, 0.7063, 0.7586], ["O", 0.8082, 0.9192, 0.5915], ["Sc", 0.6203, 0.6407, 0.8325], ["Al", 0.6837, 0.0707, 0.8553], ["O", 0.4999, 0.7617, 0.8172], ["Al", 0.4327, 0.4735, 0.6526], ["O", 0.0602, 0.6155, 0.5895], ["O", 0.2057, 0.6452, 0.961], ["O", 0.9341, 0.5235, 0.5199], ["O", 0.5655, 0.6262, 0.7103], ["Sc", 0.468, 0.0074, 0.9309], ["Al", 0.9195, 0.6448, 0.5971], ["Al", 0.2043, 0.1173, 0.6461], ["O", 0.167, 0.4811, 0.7523], ["O", 0.0326, 0.2878, 0.7498], ["O", 0.305, 0.2834, 0.7739], ["O", 0.219, 0.9923, 0.6173], ["O", 0.4334, 0.9764, 0.6587], ["Al", 0.658, 0.6694, 0.9241], ["O", 0.1621, 0.8798, 0.6979], ["O", 0.9325, 0.3727, 0.8815], ["Sc", 0.9236, 0.9241, 0.7354], ["O", 0.1471, 0.4226, 0.5158], ["Al", 0.6733, 0.0764, 0.6492], ["Al", 0.3495, 0.699, 0.6491], ["O", 0.2735, 0.0575, 0.9187], ["O", 0.9203, 0.3089, 0.49], ["O", 0.7892, 0.545, 0.6867]]}, "definitions": "The barrier for holes is the channel's valence edge less the insulator's, and that for electrons is the insulator's conduction edge less the channel's. By our own rule, the glass's valence edge passes over one filled level for every 20 anions, which in oxides usually puts it 0.2 to 0.7 eV under the highest, and with nitrogen can put it further. Its conduction edge passes over up to as many empty levels that are spread over fewer than ten atoms.", "run_times": ["r²SCAN and HSE06 on the channel's crystal in our DFT code (8 atoms): 118 s on 16 vCPUs (AMD EPYC).", "melt, quench and vibrations of the glass with PET-MAD, 6 runs (115 atoms): 2,733 to 3,621 s each on 4 vCPUs (AMD EPYC).", "r²SCAN relaxation of the glass in our DFT code, 6 runs (115 atoms): 91 to 997 s each on 16 vCPUs (AMD EPYC, Intel Xeon).", "levels of the glass in our DFT code, once with HSE06 and twice with dielectric-dependent PBE0, 6 runs (115 atoms): 231 to 349 s each on 16 vCPUs (AMD EPYC, Intel Xeon).", "melt and quench of the insulator on the channel with PET-MAD, 10 runs (265 atoms): 601 to 2,097 s each on 16 vCPUs (AMD EPYC, Intel Xeon).", "r²SCAN relaxation of the stack in our DFT code, 10 runs (265 atoms): 243 to 558 s each on 16 vCPUs (AMD EPYC, Intel Xeon)."]}